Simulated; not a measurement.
{"formula": "SnGe2F6", "space_group": "C2/c", "property": "surface energy and band edges", "of": {"face": "(1 1 -1)", "termination": "F, with Sn at 0.39 Å beneath it as cut"}, "method": {"name": "r²SCAN+rVV10 on a slab", "program": "dft"}, "notes": ["The cut breaks 4.2 Ge–F (1.88 Å) bonds per nm², for the two new faces together.", "The slab is bare and stoichiometric. A learned potential (PET-OMat) chose its cut and starting positions, from which r²SCAN+rVV10 relaxed it, with its middle held.", "The values leave out spin–orbit coupling.", "The remaining notes are on the crystal's structure and ground state.", "The gap of a halide in r²SCAN+rVV10 is typically 25 to 35% too narrow, by our tests."], "caution": "Some of these results are doubtful; see the notes after them.", "structure": {"cell": {"a": 10.652, "b": 9.67, "c": 7.577, "beta": 132.75}, "sites": [["Sn", "4e", 0, 0.1089, 0.25], ["Ge", "8f", 0.1555, 0.3749, 0.0901], ["F", "8f", 0.1058, 0.0701, 0.7139], ["F", "8f", 0.2062, 0.4032, 0.3788], ["F", "8f", 0.2293, 0.1965, 0.183]], "relaxed_in": "r²SCAN+rVV10", "starting_structure": "a calculated one from the Alexandria database", "slab": {"atoms": 54, "thickness_A": 17.9, "surface_cell": {"a": 7.19, "b": 7.37, "gamma": 115.0}}}, "values": {"surface_energy_J_per_m2": null, "ionisation_energy_eV": null, "electron_affinity_eV": null}, "ground_state": {"method": "r²SCAN+rVV10", "program": "dft", "energy_above_hull_meV_per_atom": 81, "magnetic_order": "none"}, "notes_on_the_results": {"notes": ["More than 3.5 Å below the face, neighbouring atoms move 0.5 Å against each other as the slab relaxes, so it may no longer be a piece of this crystal. So its figures are unreliable, and none is given as a value.", "The remaining notes are on the crystal's structure and ground state.", "Started from a learned potential's guess instead, DFT relaxes the crystal into another form, with space group C2/c and 17.38 Å³ per atom, which is 10 meV per atom lower, and which the energy above the hull doesn't count."], "on_the_method": {"known_error": "None applies, since it gives no value."}}, "run_times": {"this_property": ["The learned potential PET-OMat, first guess at the structure, which DFT may not use (18 atoms): 17 s on 4 vCPUs (AMD EPYC).", "The learned potential PET-OMat, screening and relaxations of candidate slabs, 3 runs (at most 128 atoms): from 2.9 min (1 face) to 12 min (13 faces) on 16 vCPUs, summing to 19 min.", "r²SCAN+rVV10 relaxation in a fixed cell, 7 runs (cell with vacuum): from 26 s (36 atoms, 9 k-points, 9 steps) to 2.5 min (108 atoms, 6 k-points, 11 steps) on 16 vCPUs, summing to 9.8 min.", "r²SCAN+rVV10 single point, 10 runs: from 12 s (36 atoms, 9 k-points, cell with vacuum) to 14 min (108 atoms, 40 k-points, cell with vacuum) on 16 vCPUs, summing to 18 min.", "r²SCAN+rVV10 single point, 3 runs (18 atoms): from 10 s (36 k-points) to 14 s (48 k-points) on 4 vCPUs (AMD EPYC), summing to 37 s.", "r²SCAN+rVV10 single point with band energies, 3 runs (cell with vacuum): from 36 s (54 atoms, 9 k-points, bands at 20 k-points) to 1.9 min (108 atoms, 6 k-points, bands at 17 k-points) on 16 vCPUs (AMD EPYC), summing to 3.2 min.", "r²SCAN+rVV10 single point with band energies (18 atoms, 3×3×3 k-mesh, bands at 1 k-point): 7 s on 4 vCPUs (AMD EPYC).", "HSE06 single point with band energies (18 atoms, 3×3×3 k-mesh, bands at 4 k-points): 22 s on 16 vCPUs (AMD EPYC).", "Together these used 13 vCPU-hours.", "These runs were for 5 cuts of its faces together."]}}